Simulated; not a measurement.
{"formula": "Li2CeScSe4", "space_group": "P2/m", "property": "effective masses", "method": {"name": "r²SCAN without spin–orbit coupling or phonons, as the bare bands' conductivity masses, averaged over each edge's carriers at 300 K", "program": "The DFT code and BoltzTraP2 26.3.1", "known_error": "We have no test on magnets or on bands as narrow as its holes', whose masses depend strongly on the functional, and whose real carriers often hop as small polarons."}, "notes": ["A carrier's mass is the harmonic mean over directions.", "The distance to the next band is the least at one k-point, among the states within 0.1 eV of the edge.", "A density-of-states mass is that of one band with both spins which would hold as many carriers.", "The moments are held in their order, which a real crystal may have lost at 300 K. Another order, even of nearly the same energy, can halve or double a heavy mass.", "Values are capped at 50 mₑ. A heavier mass is only rough, and the interpolation's noise can make it far too light.", "Coordinates of k are in the reciprocal axes of the conventional cell.", "The remaining notes are on the crystal's structure and ground state.", "r²SCAN leaves the 4f electron of trivalent Ce at the Fermi level, which can make an insulator a metal. A partly filled 4f shell has several states in r²SCAN, and a calculation can end in one that is up to 0.1 eV per atom above the lowest.", "Beside the open 4f shell of trivalent Ce, Eu or Yb, the gap in r²SCAN usually opens at the 4f levels, and was 4 to 8 times too narrow in our tests on five oxides.", "r²SCAN can choose the wrong magnetic order, or give one to a crystal that really has none."], "caution": "Some of these results are doubtful; see the notes after them.", "structure": {"cell": {"a": 6.874, "b": 4.051, "c": 7.05, "beta": 109.92}, "sites": [["Li", "1a", 0, 0, 0], ["Li", "1f", 0, 0.5, 0.5], ["Ce", "1e", 0.5, 0.5, 0], ["Sc", "1g", 0.5, 0, 0.5], ["Se", "2m", 0.2461, 0, 0.7271], ["Se", "2n", 0.2557, 0.5, 0.2696]], "relaxed_in": "r²SCAN", "starting_structure": "a calculated one from the Alexandria database"}, "values": {"electron_mass_mₑ": 0.7, "electron_masses_by_direction_mₑ": {"along b": 0.58, "at 9° from the normal to the ab plane": 0.63, "at 9° from a": 1.0}, "electron_density_of_states_mass_mₑ": 0.65, "effective_density_of_conduction_states_at_300_K_per_cm3": 1.3e+19, "conduction_bottom_at": "zone-boundary point k = (0.5, 0.5, −0.5)", "distance_to_the_next_conduction_band_of_its_spin_eV": 0.11, "distance_to_the_conduction_bottom_of_the_other_spin_eV": 0.07, "hole_mass_mₑ": 36, "hole_masses_by_direction_mₑ": {"along b": 13, "at 3° from a": "over 50", "at 3° from the normal to the ab plane": "over 50"}, "hole_density_of_states_mass_mₑ": 13, "effective_density_of_valence_states_at_300_K_per_cm3": 1.2e+21, "valence_top_at": "zone-boundary point k = (0, 0.5, 0.5)", "distance_to_the_next_valence_band_of_its_spin_eV": 1.4, "distance_to_the_valence_top_of_the_other_spin_eV": 1.44}, "ground_state": {"method": "r²SCAN", "program": "dft", "energy_above_hull_meV_per_atom": null, "magnetic_order": "ferromagnetic", "kind_of_order_is_decided_in_this_method": false}, "notes_on_the_results": {"notes": ["Holes, whose edge lies at the zone-boundary point k = (0, 0.5, 0.5): 13.4 mₑ along b, 140 at 3° from a and 1100 at 3° from the normal to the ab plane, with a harmonic mean of 36.5. Their density-of-states mass, that of one band with both spins which would hold as many carriers as all their valleys do, is 13.1 mₑ. At the edge's own wavevector, the next band of its spin lies 1.82 eV lower. Among the states within 0.1 eV of the edge, that vertical distance falls to about 1.40 eV. The other spin's edge lies about 1.44 eV lower.", "HSE06 puts the valence top at Γ, so the holes' masses may differ from these.", "The gap of these bands, 0.32 eV, is well under HSE06's, 2.22, so their edges may be other states than the real ones, or have other shapes.", "The conduction band may be cerium's 4f, which r²SCAN misplaces.", "The remaining notes are on the crystal's structure and ground state.", "The magnetic order is undecided, since the lowest states are too close to rank with confidence."]}, "run_times": {"this_property": ["r²SCAN single point with band energies, 5 runs (8 atoms, 240 k-points, spin-polarised): from 41 s (bands at 88 k-points) to 76 s (bands at 254 k-points) on 16 vCPUs (Intel Xeon), summing to 4.5 min.", "BoltzTraP2, band interpolation and Boltzmann transport (8 atoms, 5 bands, 567 irreducible k-points): 10 s on 4 vCPUs (Intel Xeon).", "Together these used 73 vCPU-minutes."]}}